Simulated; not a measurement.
{"material": "amorphous Ge₃₈Sb₂₈Te₃₄", "family": "selector and phase-change alloys", "design": {"base": "Ge", "second": "Te", "second_percent": 34, "third": "Sb", "third_percent": 28, "fourth": null, "fourth_percent": 0}, "nominal_atomic_percent": {"Ge": 38.0, "Sb": 28.0, "Te": 34.0}, "method": "A learned potential (a NEP) cooled 6 melts of about 100 atoms (starting temperature 1200 K) at 0.7 K/ps, under 0.3 GPa, and another, PET-MAD, annealed them. r²SCAN+rVV10 then relaxed each glass's atoms and volume at 0 K. The melts were cooled under a load, which was chosen to bring six trial glasses near their measured densities. So fast a quench leaves more disorder than a real glass has, and the composition may really crystallise or unmix. The cells were relaxed in r²SCAN+rVV10 at one k-point, without spin, first by VASP and then more tightly by our DFT code, which moved a cell's atoms by up to 0.44 Å. The density, the neighbours, the spectrum and HSE06's levels are our DFT code's, of the cells as it left them. The moduli, the formation energy and any dielectric constant are VASP's, of the cells as VASP had left them. A cell counts as relaxed if no force is over 0.15 eV/Å. A learned potential proposes how the ions follow a strain or a field, and directions in which it slides are pinned. That can leave one cell's modulus a fifth too high. The moduli are Voigt's averages, an upper bound. Neighbours are counted within 0.4 Å of the sum of their covalent radii but not across four-membered rings, and their means are over the atoms. The mean bond length averages each kind of bond's median. The formation energy is from the elements' crystals and molecules, whose runs had their own cutoff and k-meshes, with no correction. The electrons' responses are plain r²SCAN's. The spectrum is our DFT code's, of independent electrons on a 2×2×2 mesh, with the empty bands raised by HSE06's shift. Tauc's line is fitted where α is 100,000 to 400,000 per cm. The index is at 1550 nm, from that spectrum alone. The index leaves out the defects' absorption, below the Tauc gap or under 0.25 eV in r²SCAN. A nearly gapless cell's index can be a fifth from the others'. In plain r²SCAN the mean gap of the cells is 0.38 eV at Γ, but 0.14 eV on the spectrum's mesh, so a gap at Γ can overstate a cell's band gap.", "check_against_measurements": {"summary": "Against measurements on chalcogenide films and glasses, this method's mean error, and its root-mean-square error in a change, were: density 3% low and 4% (32 cases, and 1 with no value); Young's modulus 14% low and 20% (32 cases); index 7% high and 11% (18 cases); dielectric constant κ 4% high and 24% (8 cases, and 2 with no value); Tauc gap 22% low and 29% (27 cases). Over amorphous materials of all sorts, they were 1% high and 2% for 50 bond lengths, and 1% high and 13% for 53 coordination numbers. Between like materials the Tauc gap did no better than predicting no change. There were too few cases to judge dielectric constant κ. No formation energy or thermal conductivity was compared. The check didn't have our DFT code's relaxation, spectra and levels, so the errors with those are untested.", "properties": {"density": {"bar": "met", "least_change_taken_as_resolved": "10%"}, "Young's modulus": {"bar": "missed, with an error in a change of 20%, against a bar of 13% and 44% for predicting no change", "least_change_taken_as_resolved": "22%"}, "refractive index": {"bar": "missed, with an error in a change of 11%, against a bar of 3.5% and 22% for predicting no change", "least_change_taken_as_resolved": "13%"}, "mean bond length": {"bar": "missed, with an error in a change of 2.7% among films, against a bar of 2% and 22% for predicting no change", "least_change_taken_as_resolved": "4%"}, "mean coordination number": {"bar": "missed, with an error in a change of 13% (15% among films), against a bar of 10% and 69% for predicting no change", "least_change_taken_as_resolved": "17%"}}, "failed": {"Tauc gap, between like materials": "an error in a change of 29%, against a bar of 9% and 24% for predicting no change"}}, "density_g_per_cm3": {"mean": 5.731, "standard_error": 0.025, "cells": 6}, "youngs_modulus_gpa": null, "refractive_index": null, "tauc_gap_ev": {"mean": 0.34, "standard_error": 0.042, "cells": 6}, "mean_coordination": {"mean": 3.147, "standard_error": 0.026, "cells": 6}, "mean_bond_length_angstrom": {"mean": 2.709, "standard_error": 0.005, "cells": 6}, "formation_energy_ev_per_atom": {"mean": 0.09, "standard_error": 0.002, "cells": 6}, "reuss_lower_bound_on_youngs_modulus_gpa": null, "neighbours": {"Ge": {"Ge": {"number": 1.544, "median_distance_angstrom": 2.49}, "Sb": {"number": 0.925, "median_distance_angstrom": 2.7}, "Te": {"number": 1.325, "median_distance_angstrom": 2.676}}, "Sb": {"Ge": {"number": 1.256, "median_distance_angstrom": 2.7}, "Sb": {"number": 0.976, "median_distance_angstrom": 2.93}, "Te": {"number": 1.03, "median_distance_angstrom": 2.896}}, "Te": {"Ge": {"number": 1.48, "median_distance_angstrom": 2.676}, "Sb": {"number": 0.848, "median_distance_angstrom": 2.896}}}, "spectrum": {"note": "Near and below the gap it includes the defect states that so fast a quench leaves. There one cell's transition can dominate, and so coarse a mesh can exaggerate it. Points that those lowest transitions dominate are left out.", "photon_energy_ev": [0.8, 1.3, 1.8, 2.3, 2.8, 3.3], "epsilon_2": [12.358, 17.181, 19.876, 20.869, 20.678, 18.785]}, "each_cells_hse06_gap_between_levels_at_gamma_ev": [0.386, 0.498, 0.691, 0.457, 0.617, 0.641], "hse06_shift_of_the_spectrum_ev": 0.219, "each_cells_refractive_index": [5.397, null, 5.169, 5.298, 5.413, 5.208], "notes_on_the_results": {"why_null": "Values of refractive_index and each_cells_refractive_index that aren't known to be sound are left out. Values of youngs_modulus_gpa and reuss_lower_bound_on_youngs_modulus_gpa that aren't known to be sound are left out.", "remarks": ["Cell 1 gave no response to a field. As VASP had left it, its gap in r²SCAN is under 0.25 eV, which is too narrow for a finite field.", "Cell 2 gave no response to a field. As VASP had left it, its gap in r²SCAN is under 0.25 eV on the spectrum's finer mesh, which is too narrow for a finite field, and its response is left out.", "Cell 4 gave no response to a field. As VASP had left it, its gap in r²SCAN is under 0.25 eV, which is too narrow for a finite field.", "HSE06's highest filled and lowest empty levels at Γ may be a defect's.", "HSE06's shift is how much further apart it puts the six levels on each side of the gap, on average, than r²SCAN does.", "Tauc's line is fitted to the cells' mean r²SCAN spectrum of independent electrons, raised by HSE06's shift, where α is 100,000 to 400,000 cm⁻¹.", "The cells that have a spectrum have a mean density of 5.731 g/cm³."]}, "run_times": ["melt and quench on a learned NEP in LAMMPS, and an anneal on PET-MAD-S 1.6, 6 runs (100 atoms): 1,028 to 1,397 s each on 4 vCPUs (AMD EPYC).", "r²SCAN+rVV10 relaxation in our DFT code, 6 runs (100 atoms): 57 to 140 s each on 8 vCPUs (AMD EPYC).", "r²SCAN optical spectrum and HSE06 levels in our DFT code, 6 runs (100 atoms): 104 to 200 s each on 16 vCPUs (AMD EPYC, Intel Xeon)."]}